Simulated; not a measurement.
{"title": "GeH₃SiH₃(g) + H* → SiH₃* + GeH₄(g), at a surface Ge atom on H-covered Ge(001)-2×1", "sort": "exchange with a surface group", "process": "epitaxy on Ge from the vapour, or its doping, pretreatment or contamination", "equation": "GeH₃SiH₃(g) + H* → SiH₃* + GeH₄(g)", "surface": "H-covered Ge(001)-2×1: rows of dimers, eight to a cell. Each dangling bond bears H. The site is a surface Ge atom. In the equation, * marks a group on the surface.", "molecules": ["germylsilane"], "series": [{"series": "exchange with a surface group, as the reaction changes (crystal: Ge; face: (001)-2×1; cover of the other sites: H; at a surface Ge atom)", "what_changes": "the reaction", "here": "GeH₃SiH₃(g) + H* → SiH₃* + GeH₄(g)"}, {"series": "exchange with a surface group, as the crystal changes (reaction: GeH₃SiH₃(g) + H* → SiH₃* + GeH₄(g); face: (001)-2×1; cover of the other sites: H)", "what_changes": "the crystal", "here": "Ge, at a surface Ge atom"}, {"series": "exchange with a surface group, as the face changes (reaction: GeH₃SiH₃(g) + H* → SiH₃* + GeH₄(g); crystal: Ge; cover of the other sites: H; at a surface Ge atom)", "what_changes": "the face", "here": "(001)-2×1"}, {"series": "exchange with a surface group, as the site's atoms change (reaction: GeH₃SiH₃(g) + H* → SiH₃* + GeH₄(g); crystal: Ge; face: (001)-2×1; cover of the other sites: H)", "what_changes": "the site's atoms", "here": "at a surface Ge atom"}], "method": {"slab": "The slab has 7 atomic layers, and was built at the bulk's r²SCAN+rVV10 lattice constants. Its lowest two layers are held, as is the underside's ending of H. The top's reconstruction and cover were chosen, and weren't tested against others. For this record DFT relaxed all but the 64 held atoms of the slab's 160 (Ge₁₁₂H₄₈), in a periodic cell of 16.00 by 16.00 Å at 90° (2.56 nm²) that is 27.5 Å high.", "dft": "Plane-wave PAW DFT in our DFT code, with a cutoff of 510 eV (around which the plane waves fade out), the single k-point (0.25, 0.25), Gaussian smearing of 0.02 eV and a dipole correction. Each gas is one molecule in a box, at the same cutoff. Structures were converged on r²SCAN+rVV10's own forces, to 0.03 eV/Å unless a doubt says otherwise, by our optimiser, in which a learned potential only chooses the next point. Each energy is then a single point with a search for lower electronic states, magnetic ones included. The values in HSE06-D3(BJ), rev-vdW-DF2, RPBE and ωB97M-V are such single points on r²SCAN+rVV10's structures, and not those methods' own minima or saddles. RPBE has no dispersion term, so can put a state that dispersion binds, as it does a large adsorbed molecule, far too high.", "search": "Paths were searched with the potential PET-MAD (PET-MAD-S 1.6, learned from r²SCAN without spin), with D3(BJ) added. From 2 choices of reacting atoms it relaxed 112 poses with the bonds half made, tried to climb from 18 of them to saddles, and drove the bonds from 10 other starts, and found 6 paths, repeats included. The choices were of these sorts: the two bonds swap partners; the molecule's Si atom gives one of its own H atoms to the leaving group, and takes the surface's. 2 of the lowest paths were then tried in DFT. The record gives one that runs downhill from the gas if there is one, and otherwise the lowest, preferring those without side reactions. Each saddle has a negative curvature in DFT, and was followed down on both sides. A lower path, or another reaction altogether, may exist. Any barrier between the gas and the path's start wasn't searched for in DFT.", "clusters": "A value “on a cluster” is the slab's in ωB97M-V, plus the named method's less ωB97M-V's on H16Ge5Si, which is cut from each structure around the reacting atoms, with H on its 8 cut bonds. A gas is its own cluster. Those runs are our DFT code's, all-electron and scalar-relativistic, with the functionals in x2c-TZVPPall with added diffuse functions, and with no counterpoise correction. CCSD(T) is on restricted Hartree–Fock orbitals, with a frozen core and frozen natural orbitals, in x2c-TZVPPall, and MP2 adds the step to x2c-QZVPPall with diffuse functions, without extrapolating. Whatever the cluster leaves out, such as most of a molecule's binding by dispersion, stays the hybrid's. As a test of the cut, the change from r²SCAN+rVV10 to ωB97M-V in the reaction energy differs by 0.03 eV between cluster and slab, or 9% of that value.", "zero_point_terms": "They are harmonic, from the vibrations of 14 atoms at and around the reacting bonds, with all the others held. Each is for r²SCAN+rVV10's own states, and needn't suit a method whose value is between others.", "warnings": "The optimiser's points go through the program's interface for dynamics, which can warn of a trajectory's energy whenever the search jumps to an unrelated structure. A real change of electronic state at a given structure shows against its single point, and is then listed as a doubt."}, "known_errors": ["This sort of step hasn't been checked against measurements. Where 17 of our saddles' energies from the gas were set against experiments, mostly for small molecules on silicon and metals, r²SCAN+rVV10 was off by 0.38 eV on average (70% of their mean size), and too low in 16. On the same structures the error was 0.30 eV (55%) in rev-vdW-DF2, 0.28 eV (51%) in RPBE.", "In 94 random steps of this kind, a second search with two to four times the tries found a path more than 0.1 eV lower, or one with no barrier, in 6, where barriers averaged 1.0 eV. Six slower ones hadn't ended, and neither search can find a mechanism that wasn't among its routes.", "On our structures, mostly of non-metals, VASP's single points repeated 133 of r²SCAN+rVV10's barriers to 0.008 eV on average (1% of their mean size), and 159 reaction energies to 0.012 eV (1%). A finer k-mesh moved such values by under 0.01 eV on average (under 1%), and by 0.17 eV at most.", "Energies are electronic ones, extrapolated to no smearing, with no zero-point, thermal or entropy terms and no spin–orbit coupling. They hold for this slab and coverage, and the slab's size wasn't varied for this case."], "doubts": ["Some of these results are doubtful; see the notes after them."], "reacting_bonds": {"site_and_mechanism": "the molecule's Si atom gives one of its own H atoms to the leaving group, and takes the surface's", "bonds_to_form": ["Si162–Ge11", "Si162–H159", "H163–Ge161"], "bonds_to_break": ["Si162–Ge161", "Si162–H163", "Ge11–H159"]}, "outcome": "One saddle was found on the path.", "values": [{"quantity": "barrier", "definition": "The energy of the saddle less that of the adsorbed complex. The path itself starts 1.93 eV above the latter, and no barrier between those two was calculated.", "eV": null}, {"quantity": "saddle's energy from the gas", "definition": "The energy of the saddle less that of the reactants apart. It's negative where the saddle lies below the gas's level.", "eV": null}, {"quantity": "reverse barrier", "definition": "The energy of the saddle less that of the path's end.", "eV": null}, {"quantity": "largest rise", "definition": "Each method's own largest rise from one state to a later one, between the reactants and the products, among the states that it calculated. In r²SCAN+rVV10 it's from the adsorbed complex to the saddle.", "eV": null}, {"quantity": "adsorption energy", "definition": "The energy of the adsorbed complex less that of the reactants apart. It's negative where the gas binds, before it reacts. Only places near the reacting sites were searched.", "eV": {"r²SCAN+rVV10": -0.37, "CCSD(T) on a cluster": -0.5, "HSE06-D3(BJ)": -0.56, "rev-vdW-DF2": -0.34, "RPBE": 0.36, "ωB97M-V": -0.51}, "agreement": "The slab's 4 methods with dispersion agree on the sign, and span 0.22 eV, or 59% of r²SCAN+rVV10's value. RPBE, without dispersion, has the opposite sign to r²SCAN+rVV10.", "zero_point_term_to_add_eV": {"r²SCAN+rVV10": 0.03}}, {"quantity": "reaction energy", "definition": "The energy of the products apart less that of the reactants apart. It's negative where the step releases energy. The surface after was relaxed from this path's end, and may not be in its lowest form.", "eV": {"r²SCAN+rVV10": -0.28, "CCSD(T) on a cluster": -0.33, "HSE06-D3(BJ)": -0.38, "rev-vdW-DF2": -0.3, "RPBE": -0.12, "ωB97M-V": -0.3}, "agreement": "The slab's 4 methods with dispersion agree on the sign, and span 0.10 eV, or 36% of r²SCAN+rVV10's value. RPBE, without dispersion, has the same sign as r²SCAN+rVV10.", "zero_point_term_to_add_eV": {"r²SCAN+rVV10": -0.01}}, {"quantity": "reaction energy before anything leaves", "definition": "The energy of the path's end less that of the reactants apart.", "eV": {"r²SCAN+rVV10": -0.46, "CCSD(T) on a cluster": -0.56, "HSE06-D3(BJ)": -0.66, "rev-vdW-DF2": -0.45, "RPBE": 0.1, "ωB97M-V": -0.54}, "agreement": "The slab's 4 methods with dispersion agree on the sign, and span 0.21 eV, or 46% of r²SCAN+rVV10's value. RPBE, without dispersion, has the opposite sign to r²SCAN+rVV10.", "zero_point_term_to_add_eV": {"r²SCAN+rVV10": 0.03}}, {"quantity": "desorption energy of what leaves", "definition": "The energy of the products apart less that of the path's end. It includes the surface's relaxation afterwards, and no barrier to it was searched for.", "eV": {"r²SCAN+rVV10": 0.18, "CCSD(T) on a cluster": 0.24, "HSE06-D3(BJ)": 0.28, "rev-vdW-DF2": 0.15, "RPBE": -0.22, "ωB97M-V": 0.24}, "agreement": "The slab's 4 methods with dispersion agree on the sign, and span 0.13 eV, or 72% of r²SCAN+rVV10's value. RPBE, without dispersion, has the opposite sign to r²SCAN+rVV10.", "zero_point_term_to_add_eV": {"r²SCAN+rVV10": -0.04}}], "notes": ["No rate is given, since the barrier or the vibrations that were calculated don't support one."], "states": {"about": "All of these are r²SCAN+rVV10's, unless a key names another method. An atom's number is its place in the cell, and a bonded neighbour is any atom within about 1.3 times the sum of the covalent radii, which at a saddle can be a mere contact. Energies count from the surface before the step, with any arriving gas far away. An imaginary wavenumber is from DFT's curvature along a direction that the optimiser's model gave, so its size is a lower limit. Stiff vibrations are the harmonic ones above 1300 cm⁻¹, of the atoms around the reacting bonds alone. Bader's charges are left out where their basins were doubtful, and on a slab with covalent bonds between like atoms, where their signs can mislead. Löwdin's are on another scale, and are too positive by the electrons that their orbitals miss, as their mean shows. A slab's gap and edges are those of the whole thin slab at its k-points, surface states and underside included, so they aren't the material's own. Those points omit Γ, so they can overstate even the slab's gap, and serve only to compare states. Where a molecule has no bound empty level, its LUMO is a state of its box. The dipole is the whole cell's, and is positive where its positive end is on top.", "in_order": [{"state": "the surface before the step", "is": "a minimum", "lengths_Å": {"Ge11–H159": 1.54}, "stiff_vibrations_per_cm": [2048, 2054], "bonded_neighbours_Å": {"Ge11": "H159 1.54, Ge23 2.45, Ge27 2.45, Ge12 2.50", "H159": "Ge11 1.54"}, "loewdin_charges_e": {"Ge11": 0.1, "H159": -0.02, "mean of all atoms": 0.03}, "gap_eV": {"r²SCAN+rVV10": 1.78, "HSE06-D3(BJ)": 2.17}, "band_edges_from_the_vacuum_eV": {"r²SCAN+rVV10": {"highest_filled": -5.12, "lowest_empty": -3.34}, "HSE06-D3(BJ)": {"highest_filled": -5.29, "lowest_empty": -3.12}}, "dipole_e_Å": 0.2}, {"state": "the arriving gas", "is": "a molecule of GeSiH₆", "lengths_Å": {"H163–Ge161": 3.19, "Si162–Ge161": 2.36, "Si162–H163": 1.48}, "stiff_vibrations_per_cm": [2136, 2145, 2146, 2218, 2227, 2227], "bonded_neighbours_Å": {"Ge161": "H166 1.52, H167 1.52, H168 1.52, Si162 2.36", "Si162": "H165 1.48, H163 1.48, H164 1.48, Ge161 2.36", "H163": "Si162 1.48"}, "loewdin_charges_e": {"Ge161": 0.24, "Si162": 0.43, "H163": -0.07, "mean of all atoms": 0.05}, "homo_lumo_gap_eV": {"r²SCAN+rVV10": 7.11, "HSE06-D3(BJ)": 7.27}}, {"state": "the adsorbed complex", "is": "a minimum off the path, the lowest that was found with the gas whole, which may lie at another site", "energy_eV": -0.37, "lengths_Å": {"H163–Ge161": 3.21, "Si162–Ge161": 2.38, "Si162–H163": 1.49, "Ge161–H153": 2.89, "Si162–H153": 2.84}, "stiff_vibrations_per_cm": [2042, 2053, 2106, 2125, 2132, 2193, 2212, 2217], "bonded_neighbours_Å": {"H153": "Ge9 1.54", "Ge161": "H168 1.53, H166 1.53, H167 1.53, Si162 2.38", "Si162": "H164 1.49, H165 1.49, H163 1.49, Ge161 2.38", "H163": "Si162 1.49"}, "loewdin_charges_e": {"H153": -0.04, "Ge161": 0.21, "Si162": 0.4, "H163": -0.1, "mean of all atoms": 0.03}, "gap_eV": {"r²SCAN+rVV10": 1.78, "HSE06-D3(BJ)": 2.17}, "dipole_e_Å": 0.18}, {"state": "the path's start", "is": "a minimum", "energy_eV": 1.56, "lengths_Å": {"Si162–Ge11": 3.88, "Si162–H159": 3.02, "H163–Ge161": 1.75, "Si162–Ge161": 2.81, "Si162–H163": 1.59, "Ge11–H159": 1.54}}, {"state": "the saddle", "is": "a saddle", "energy_eV": 2.1, "lengths_Å": {"Si162–Ge11": 3.28, "Si162–H159": 2.31, "H163–Ge161": 1.55, "Si162–Ge161": 3.45, "Si162–H163": 2.24, "Ge11–H159": 1.56}, "angles_deg": {"Ge161–Si162–Ge11": 79, "H163–Si162–Ge11": 68, "H159–Ge11–Si162": 40, "Ge161–Si162–H159": 64, "H163–Si162–H159": 62, "Ge11–H159–Si162": 114, "Si162–Ge161–H163": 30, "Si162–H163–Ge161": 130}, "imaginary_wavenumber_per_cm": 314, "stiff_vibrations_per_cm": [1860, 1921, 2013, 2033, 2054, 2158, 2174, 2182], "bonded_neighbours_Å": {"Ge11": "H159 1.56, Ge27 2.44, Ge23 2.45, Ge12 2.50", "H159": "Ge11 1.56", "Ge161": "H168 1.52, H167 1.52, H166 1.52, H163 1.55", "Si162": "H164 1.52, H165 1.52", "H163": "Ge161 1.55"}, "loewdin_charges_e": {"Ge11": 0.12, "H159": -0.04, "Ge161": 0.39, "Si162": 0.19, "H163": -0.08, "mean of all atoms": 0.03}, "gap_eV": {"r²SCAN+rVV10": 1.69, "HSE06-D3(BJ)": 2.13}, "dipole_e_Å": 0.18}, {"state": "the path's end", "is": "a minimum", "energy_eV": -0.46, "lengths_Å": {"Si162–Ge11": 2.37, "Si162–H159": 1.49, "H163–Ge161": 1.52, "Si162–Ge161": 4.2, "Si162–H163": 3.37, "Ge11–H159": 3.16}, "stiff_vibrations_per_cm": [2042, 2138, 2155, 2163, 2164, 2202, 2212, 2222], "bonded_neighbours_Å": {"Ge11": "Si162 2.37, Ge23 2.45, Ge27 2.45, Ge12 2.50", "H159": "Si162 1.49", "Ge161": "H166 1.52, H167 1.52, H168 1.52, H163 1.52", "Si162": "H165 1.48, H159 1.49, H164 1.49, Ge11 2.37", "H163": "Ge161 1.52"}, "loewdin_charges_e": {"Ge11": -0.03, "H159": -0.07, "Ge161": 0.35, "Si162": 0.43, "H163": -0.07, "mean of all atoms": 0.03}, "gap_eV": {"r²SCAN+rVV10": 1.78, "HSE06-D3(BJ)": 2.17}, "dipole_e_Å": 0.2}, {"state": "the surface after the step", "is": "a minimum", "lengths_Å": {"Si162–Ge11": 2.37, "Si162–H159": 1.49, "Ge11–H159": 3.2}, "stiff_vibrations_per_cm": [2042, 2201, 2212, 2215], "bonded_neighbours_Å": {"Ge11": "Si162 2.37, Ge27 2.45, Ge23 2.45, Ge12 2.50", "H159": "Si162 1.49", "Si162": "H165 1.49, H159 1.49, H164 1.49, Ge11 2.37"}, "loewdin_charges_e": {"Ge11": -0.03, "H159": -0.07, "Si162": 0.44, "mean of all atoms": 0.03}, "gap_eV": {"r²SCAN+rVV10": 1.78, "HSE06-D3(BJ)": 2.17}, "band_edges_from_the_vacuum_eV": {"r²SCAN+rVV10": {"highest_filled": -5.11, "lowest_empty": -3.33}, "HSE06-D3(BJ)": {"highest_filled": -5.29, "lowest_empty": -3.12}}, "dipole_e_Å": 0.2}, {"state": "the leaving gas", "is": "a molecule of GeH₄", "lengths_Å": {"H163–Ge161": 1.52}, "stiff_vibrations_per_cm": [2164, 2175, 2176, 2177], "bonded_neighbours_Å": {"Ge161": "H163 1.52, H167 1.52, H166 1.52, H168 1.52", "H163": "Ge161 1.52"}, "loewdin_charges_e": {"Ge161": 0.39, "H163": -0.04, "mean of all atoms": 0.05}, "homo_lumo_gap_eV": {"r²SCAN+rVV10": 8.5, "HSE06-D3(BJ)": 8.66}}]}, "structures": {"about": "Positions in Å of the reacting groups and the atoms that hold them, with the vacuum along +z. The slab is periodic in its plane, so two bonded atoms may be printed a cell apart. The minima and saddles are r²SCAN+rVV10's.", "the path's start": "Ge11 8.82 7.99 15.32; Ge12 11.30 8.00 15.30; Ge23 8.13 6.00 14.08; Ge27 8.12 10.00 14.11; H159 8.38 7.96 16.80; Ge161 5.99 7.05 18.17; Si162 5.99 9.73 17.34; H163 6.00 8.22 16.87; H164 7.13 9.64 18.33; H165 4.83 9.64 18.29; H166 5.96 5.96 17.10; H167 7.27 6.97 18.97; H168 4.74 7.00 19.01", "the saddle": "Ge11 8.79 8.01 15.30; Ge12 11.29 8.00 15.33; Ge23 8.11 5.99 14.09; Ge27 8.11 10.02 14.09; H159 8.26 8.03 16.77; Ge161 6.00 6.02 17.89; Si162 6.40 9.36 17.08; H163 6.10 7.15 16.82; H164 7.62 9.90 17.81; H165 5.70 8.91 18.36; H166 6.00 4.71 17.13; H167 7.22 6.11 18.79; H168 4.72 6.20 18.67", "the path's end": "Ge11 8.75 8.01 15.36; Ge12 11.25 8.00 15.32; Ge23 8.12 6.00 14.09; Ge27 8.13 10.00 14.06; H159 8.65 9.41 18.19; Ge161 5.94 4.63 18.37; Si162 8.04 8.18 17.62; H163 6.05 5.50 17.13; H164 6.56 8.29 17.70; H165 8.49 7.01 18.40; H166 5.88 3.17 17.95; H167 7.17 4.85 19.25; H168 4.68 5.00 19.14"}, "notes_on_the_results": {"doubts": ["The path's start lies 1.93 eV above the adsorbed complex. No path up to it was converged, so a higher saddle may lie there. Or a much easier way may start from that complex.", "Another proposed path, which might be lower, came to nothing in DFT. It reacted in another way first."]}, "run_times": ["relaxations with the learned potential PET-MAD and D3(BJ) (160 atoms): 31 s on 8 vCPUs (AMD EPYC).", "search for the step's paths with the learned potential PET-MAD and D3(BJ) (168 atoms): 4,971 s on 16 vCPUs (AMD EPYC).", "r²SCAN+rVV10 relaxation in our DFT code, with the learned potential PET-MAD choosing the steps, 5 runs (160 to 168 atoms): 102 to 608 s each on 16 vCPUs (AMD EPYC, Intel Xeon).", "r²SCAN+rVV10 single point in our DFT code, with a search for lower electronic states, 8 runs (160 to 168 atoms): 247 to 660 s each on 16 vCPUs (AMD EPYC, AMD EPYC 9755, Intel Xeon).", "r²SCAN+rVV10 relaxation of a molecule in our DFT code, with the learned potential PET-MAD choosing the steps, 2 runs (5 to 8 atoms): 15 to 19 s each on 8 vCPUs (AMD EPYC).", "r²SCAN+rVV10 single point of a molecule in our DFT code, with a search for lower electronic states, 2 runs (5 to 8 atoms): 21 to 27 s each on 8 vCPUs (AMD EPYC, AMD EPYC 9755).", "r²SCAN+rVV10 search for saddles and their ends in our DFT code, with the learned potential PET-MAD choosing the steps (168 atoms): 3,836 s on 16 vCPUs (AMD EPYC).", "rev-vdW-DF2 single point of a molecule in our DFT code, with a search for lower electronic states, 2 runs (5 to 8 atoms): 20 to 23 s each on 8 vCPUs (AMD EPYC 9755, Intel Xeon).", "RPBE single point of a molecule in our DFT code, with a search for lower electronic states, 2 runs (5 to 8 atoms): 11 to 13 s each on 8 vCPUs (AMD EPYC 9755, Intel Xeon).", "HSE06-D3(BJ) single point of a molecule in our DFT code, with a search for lower electronic states, 2 runs (5 to 8 atoms): 16 to 26 s each on 8 vCPUs (AMD EPYC 9755, Intel Xeon).", "ωB97M-V single point of a molecule in our DFT code, with a search for lower electronic states, 2 runs (5 to 8 atoms): 51 to 136 s each on 8 vCPUs (AMD EPYC, Intel Xeon).", "rev-vdW-DF2 single point in our DFT code, with a search for lower electronic states (160 atoms): 142 s on 16 vCPUs (AMD EPYC).", "RPBE single point in our DFT code, with a search for lower electronic states (160 atoms): 141 s on 16 vCPUs (AMD EPYC).", "HSE06-D3(BJ) single point in our DFT code, with a search for lower electronic states (160 atoms): 40 s on one H200.", "ωB97M-V single point in our DFT code, with a search for lower electronic states (160 atoms): 113 s on one H200.", "rev-vdW-DF2 single points on 4 structures in our DFT code, with a search for lower electronic states (168 atoms): 923 s on 16 vCPUs (AMD EPYC).", "RPBE single points on 4 structures in our DFT code, with a search for lower electronic states (168 atoms): 886 s on 16 vCPUs (AMD EPYC).", "a run of our DFT code that needed more memory, 2 runs (163 atoms): 673 to 2,967 s each on 16 vCPUs (AMD EPYC, Intel Xeon).", "HSE06-D3(BJ) single points on 4 structures in our DFT code, with a search for lower electronic states (168 atoms): 3,942 s on 32 vCPUs (AMD EPYC).", "ωB97M-V single points on 4 structures in our DFT code, with a search for lower electronic states (168 atoms): 500 s on one H100.", "r²SCAN+rVV10 force constants by finite differences in our DFT code, 5 runs (160 to 168 atoms): 910 to 4,606 s each on 16 vCPUs (AMD EPYC, Intel Xeon).", "r²SCAN+rVV10 force constants by finite differences in our DFT code, 2 runs (5 to 8 atoms): 128 to 204 s each on 8 vCPUs (AMD EPYC 9755, Intel Xeon).", "single points of a molecule or a capped cluster in HSE06-D3(BJ), ωB97M-V, r²SCAN+rVV10, in a triple-zeta basis, in our DFT code, 7 runs (5 to 22 atoms): 4 to 39 s each on 8 vCPUs (AMD EPYC, AMD EPYC 9755, Intel Xeon).", "CCSD(T) of a molecule or a capped cluster in a triple-zeta basis, with MP2 in a quadruple-zeta one, in our DFT code, 2 runs (14 to 17 atoms): 45 to 91 s each on 16 vCPUs (AMD EPYC, Intel Xeon 6975P-C).", "CCSD(T) of a molecule or a capped cluster in a triple-zeta basis, with MP2 in a quadruple-zeta one, in our DFT code, 2 runs (5 to 8 atoms): 4 to 19 s each on 8 vCPUs (AMD EPYC, Intel Xeon).", "CCSD(T) of a molecule or a capped cluster in a triple-zeta basis, with MP2 in a quadruple-zeta one, in our DFT code, 3 runs (22 atoms): 56 to 251 s each on 32 vCPUs (AMD EPYC, Intel Xeon)."]}